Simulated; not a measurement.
{"formula": "ZrRhIrIn", "space_group": "F-43m", "property": "relaxed structure and formation energy", "method": {"name": "r²SCAN", "program": "our DFT code", "known_error": "On alloys and other crystals with few anions or none in our tests, it missed measured formation enthalpies by 0.05 eV per atom and volumes by 1.5% on average. Its competing phases and elements may have used any of our builds. Put on one zero, their energies agreed within 0.13 meV per atom in nine of ten, but about one magnetic run in fifty ended in another state."}, "notes": ["A learned potential took the relaxation's first steps, and DFT finished it. No distortion of lower symmetry was looked for, except any that an order of spins or orbitals brings, so the crystal may be unstable against one.", "The values with spin–orbit coupling rest on a further run, with no atom moved and the spins started along c. All the others leave it out. In our tests on six compounds, our DFT code and VASP differed by 0.01 eV per atom on average in the coupling's effect on the formation energy.", "The hull is built from a list of measured and predicted phases of these elements, in the same method. Most of those were relaxed by a learned potential and then loosely by DFT, which in a few left the potential's cell as it was.", "In our tests the cohesive energies of 22 transition metals missed by 0.4 eV per atom on average, and a compound carries its elements' errors in proportion.", "The states at the Fermi level are averaged over about 0.1 eV.", "The formation energy is relative to ω-Zr (lower in r²SCAN than its usual form), fcc Rh, fcc Ir and tetragonal In.", "The magnetic orders were compared without spin–orbit coupling, which is strong on Rh, and can change which is lowest."], "caution": "Some of these results are doubtful; see the notes after them.", "structure": {"cell": {"a": 6.492}, "sites": [["Zr", "4a", 0, 0, 0], ["Rh", "4c", 0.25, 0.25, 0.25], ["Ir", "4d", 0.75, 0.75, 0.75], ["In", "4b", 0.5, 0.5, 0.5]], "relaxed_in": "r²SCAN", "before_relaxation": {"source": "a calculated one from the Alexandria database", "space_group": "F-43m", "cell": {"a": 6.542}, "sites": [["Zr", "4a", 0, 0, 0], ["Rh", "4c", 0.25, 0.25, 0.25], ["Ir", "4d", 0.75, 0.75, 0.75], ["In", "4b", 0.5, 0.5, 0.5]]}}, "values": {"formation_energy_eV_per_atom": -0.761, "energy_above_hull_meV_per_atom": 39, "cohesive_energy_eV_per_atom": 5.92, "band_gap_eV": 0.0, "states_at_fermi_level_per_eV_per_atom": 0.69, "unenhanced_sommerfeld_coefficient_mJ_per_K2_per_mol_of_atoms": 1.62, "density_g_per_cm3": 12.17, "volume_Å3_per_atom": 17.1, "magnetic_order": "ferromagnetic", "kind_of_order_is_decided_in_this_method": false, "net_moment_μB_per_formula_unit": 0.52, "formation_energy_with_spin_orbit_eV_per_atom": -0.751, "band_gap_with_spin_orbit_eV": 0.0, "states_at_fermi_level_with_spin_orbit_per_eV_per_atom": 0.69, "dimensions_of_bonding": 3, "is_polar": false, "nearest_neighbours_Å": {"Rh–In": 2.81, "Zr–Ir": 2.81, "Zr–Rh": 2.81}, "neighbours": {"Zr": "4 Rh at 2.81 Å, 4 Ir at 2.81 Å and 6 In at 3.25 Å", "Rh": "4 Zr at 2.81 Å, 4 In at 2.81 Å and 6 Ir at 3.25 Å", "Ir": "4 Zr at 2.81 Å, 4 In at 2.81 Å and 6 Rh at 3.25 Å", "In": "4 Rh at 2.81 Å, 4 Ir at 2.81 Å and 6 Zr at 3.25 Å"}, "lowest_mixture_of_other_formulas": [{"formula": "Ir2ZrIn", "space_group": "I4/mmm", "share_of_atoms": 0.5, "formation_energy_eV_per_atom": -0.729, "structure_is_from": "OQMD"}, {"formula": "Rh2ZrIn", "space_group": "I4/mmm", "share_of_atoms": 0.5, "formation_energy_eV_per_atom": -0.85, "structure_is_from": "OQMD"}], "energy_above_that_mixture_meV_per_atom": 29}, "notes_on_the_results": {"notes": ["The crystal lies 39 meV per atom above another structure of this formula, one from Alexandria in space group I-4m2. That structure has a formation energy of −0.800 eV per atom and 17.0 Å³ per atom, and is listed with 4 atoms in its primitive cell. On its own mesh of k-points, that structure's gap is zero in r²SCAN.", "The magnetic order is undecided, since the lowest states are too close to rank with confidence. DFT often gives a metal weak moments that the real one lacks, so this one's may not be real."]}, "run_times": {"relaxation_and_ground_state": ["The learned potential PET-MAD, first guess at the structure, which DFT may not use (4 atoms): 8 s on 4 vCPUs (AMD EPYC).", "Our DFT code, r²SCAN single point, 15 runs: from 4 s (4 atoms, 8×8×8 k-mesh, light settings) to 23 s (8 atoms, 256 k-points, spin-polarised, light settings) on 4 vCPUs (AMD EPYC), summing to 2.8 min.", "Our DFT code, r²SCAN single point, 4 runs (8 atoms, 1,728 k-points, spin-polarised): 31 to 48 s each on 16 vCPUs (AMD EPYC), summing to 2.6 min.", "Our DFT code, r²SCAN relaxation, 3 runs (4 atoms, 4 steps): from 10 s (8×8×8 k-mesh) to 24 s (3,456 k-points) on 4 vCPUs (AMD EPYC), summing to 51 s.", "Our DFT code, r²SCAN relaxation, 3 runs (4 atoms, spin-polarised): from 13 s (3,456 k-points, 2 steps) to 14 s (15×15×15 k-mesh, 3 steps) on 16 vCPUs (AMD EPYC), summing to 41 s.", "Our DFT code, r²SCAN single point, 2 runs (8 atoms, 256 k-points, spin-polarised, light settings): 30 to 35 s each on 4 vCPUs (AMD EPYC).", "Our DFT code, r²SCAN single point with band energies (4 atoms, 3,456 k-points, bands at 108 k-points, spin-polarised): 33 s on 4 vCPUs (AMD EPYC).", "Our DFT code, r²SCAN single point with density of states (4 atoms, 2,000 k-points, spin-polarised): 23 s on 4 vCPUs (AMD EPYC).", "Our DFT code, r²SCAN+SOC single point with density of states (4 atoms, 2,000 k-points): 29 s on 16 vCPUs (AMD EPYC).", "Together these used 83 vCPU-minutes."]}}